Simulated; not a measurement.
{"film": "amorphous In–Ga–Zn oxide (In:Ga:Zn = 1:1:2)", "defect": "two H in an oxygen vacancy", "method": "Plane-wave PAW DFT in VASP 6.6.1, with the potentials In_d, Ga_d_GW, Zn, O and H, at 450 eV, in a periodic amorphous cell of about 72 metal atoms, made self-consistent at the one k-point (¼, ¼, ¼). Each run begins with a rough one in PBEsol, which in a charged cell gives a BRMIX warning, as it starts from neutral atoms. Every run is a single point at a structure that r²SCAN relaxed in our DFT code, in a cell that a learned potential had quenched. A defect's structure is a minimum from a search about one site. It needn't be the lowest there, nor its charge the stable one. The cell has one defect for about 100 O, and a uniform background cancels any charge. Its O are matched to the perfect film's by the least movement, which also names any vacant site, and a distance from the defect is from the nearest of that site and its H. r²SCAN and LAK are meta-GGAs, and HSE06 is a screened hybrid. A hyperfine coupling, as ESR or ENDOR sees it, is between the cell's one unpaired electron and a nucleus, with the atoms at rest, scalar relativity and no spin–orbit coupling. It has an isotropic (Fermi contact) part and a dipolar one, and its principal values include both. The core's polarisation is included for O, and left out for the metals. The nuclear g-factors are 5.586 for ¹H, −0.758 for ¹⁷O, 1.231 for ¹¹⁵In, 1.344 for ⁶⁹Ga and 0.350 for ⁶⁷Zn, from PySCF's table. An atom's spin is that within its own sphere, so the atoms' spins add up to less than one, and H's small sphere holds only about 37% of a neutral H atom's. The spread is the share of the atoms over which the spin lies, by the participation ratio of their spins' sizes. The pattern's standard deviation is that in field of all the ESR lines together, resolved splittings included, from the couplings of all the cell's In, Ga and H, taken as those isotopes, over all directions, at a g of 2 and in a much greater field. It isn't one line's width, and where one nucleus gives most of it, ESR may see separate lines. In, Ga and Zn count as bonded to O within 2.65, 2.35 and 2.5 Å, and to H within 2.45, 2.2 and 2.25, and H to O within 1.3.", "film's_making": "The film is modelled by 8 cubic, periodic and stoichiometric cells of 162 atoms, with no surface and no hydrogen of their own. A learned potential cooled each from a melt, at 30 K/ps from 1,900 to 700 K, at no pressure. Most compositions were cooled more slowly, but those like this one then tend to crystallise. r²SCAN relaxed the cells to zero pressure, though a cube keeps a shear stress of about 1 GPa, and aged them: it put a vacancy (neutral, and +2) or a proton at each O, or a hydride beside each metal atom, relaxed, undid that and relaxed again, and kept any form that was over 0.04 eV lower with no O–O or metal–metal bond. A wider search can still find lower ones. A sputtered or ALD film isn't made so, and its structure may differ.", "known_errors": "Such a form is almost never the stable one, and many sites have none. Of about 2,100, 99% lay over the mean of the two neighbouring charges in HSE06, and a neutral H atom by 1.7 to 3.2 eV. In eight small radicals in r²SCAN, each element's largest principal values were on average within 3% of those of PySCF with all electrons. In another, whose spin lies in a p orbital of O, r²SCAN's isotropic part there was 50% too large, and HSE06's 4%. At a Zn with spin in its d shell, the core's term that is left out can exceed the isotropic coupling. In six defects' cells in r²SCAN, four k-points moved the largest isotropic coupling by at most 3%, though in three the gap closed, so a larger cell, which wasn't tried, might not hold the electron so. LAK's and HSE06's values are at r²SCAN's structure, and would differ at their own. No second code has repeated a film.", "lab_check": "Against the largest principal values at ten nuclei, of interstitial Zn in ZnSe, H in CaF₂, muonium in MgO and the radicals ZnH, GaO and InO, HSE06's median miss was 5%, with eight within 30%, which passes our bars of 15% and three quarters. r²SCAN's was 5%, and LAK's 6%. But the only Ga and In among them, in GaO and InO, were 46 and 68% too small in HSE06, 30 and 44% in r²SCAN, and 10 and 12% in LAK. We found no measured coupling of a vacancy, or in a film.", "series": "Hyperfine couplings: pairs of H in oxygen vacancies in amorphous In–Ga–Zn oxide (In:Ga:Zn = 1:1:2)", "cell": {"name": "cell 6, site 116", "atoms_with_no_defect": "In18 Ga18 Zn36 O90", "side_Å": 12.8, "film's_density_g/cm³": 5.67}, "charge": "+1", "hydrogen_is": "two H on metals", "metals_about_the_vacant_site_in_the_perfect_film": "InZn3", "electrons": "one fewer than O²⁻, OH⁻, H⁻ and H₂ need, as with a neutral H atom or a hole on O", "energy_over_the_mean_of_the_two_neighbouring_charges'_forms_in_HSE06_in_dft,_which_is_positive_if_this_form_is_never_the_stable_one_eV": 2.3, "spin's_spread": {"r²SCAN": 0.08, "LAK": 0.08, "HSE06": 0.066}, "atom_with_the_most_spin_in_its_sphere": {"r²SCAN": "O 115", "LAK": "O 115", "HSE06": "O 115"}, "nuclei,_which_are_any_H_and_the_atoms_with_the_most_spin_or_contact_density": [{"nucleus": "¹H of atom 161", "neighbours_(and_how_many_O_each_metal_has)": "Zn at 1.69 Å (3 O), Zn at 1.75 Å (4 O); nearest O at 2.53 and 2.77 Å", "spin_in_s,_p_and_d": {"r²SCAN": "0.094 0.000 0.000", "LAK": "0.091 0.000 0.000", "HSE06": "0.120 0.000 0.000"}, "isotropic_coupling_MHz": {"r²SCAN": 364, "LAK": 350, "HSE06": 456}, "principal_values_MHz": {"r²SCAN": [363, 363, 368], "LAK": [349, 349, 354], "HSE06": [454, 455, 459]}}, {"nucleus": "¹H of atom 162", "neighbours_(and_how_many_O_each_metal_has)": "Zn at 1.67 Å (3 O), In at 1.81 Å (4 O); nearest O at 2.27 and 2.60 Å", "spin_in_s,_p_and_d": {"r²SCAN": "0.080 0.001 0.000", "LAK": "0.080 0.001 0.000", "HSE06": "0.095 0.001 0.000"}, "isotropic_coupling_MHz": {"r²SCAN": 314, "LAK": 310, "HSE06": 366}, "principal_values_MHz": {"r²SCAN": [311, 312, 320], "LAK": [306, 308, 316], "HSE06": [363, 364, 372]}}, {"nucleus": "¹⁷O of atom 115", "neighbours_(and_how_many_O_each_metal_has)": "Ga at 1.85 Å (4 O), Zn at 1.90 Å (4 O), Zn at 1.93 Å (3 O)", "from_the_defect_Å": 2.53, "in_the_perfect_film": "Ga at 1.83 Å (4 O), Zn at 1.87 Å (4 O), Zn at 1.92 Å (4 O)", "moved_from_there_Å": 0.1, "spin_in_s,_p_and_d": {"r²SCAN": "0.004 0.107 0.000", "LAK": "0.004 0.109 0.000", "HSE06": "0.004 0.119 0.000"}, "isotropic_coupling_MHz": {"r²SCAN": -30.8, "HSE06": -27.2}, "principal_values_MHz": {"r²SCAN": [-10.2, -10.4, -71.7], "LAK": [-15.9, -15.9, -74.7], "HSE06": [-4.1, -4.4, -73.1]}}, {"nucleus": "¹⁷O of atom 154", "neighbours_(and_how_many_O_each_metal_has)": "Zn at 1.88 Å (3 O), Zn at 1.90 Å (4 O), In at 2.07 Å (5 O); H at 2.27 Å", "from_the_defect_Å": 2.27, "in_the_perfect_film": "Zn at 1.83 Å (4 O), Zn at 1.90 Å (4 O), In at 2.04 Å (5 O)", "moved_from_there_Å": 0.24, "spin_in_s,_p_and_d": {"r²SCAN": "0.002 0.082 0.000", "LAK": "0.002 0.092 0.000", "HSE06": "0.002 0.083 0.000"}, "isotropic_coupling_MHz": {"r²SCAN": -16.0, "HSE06": -14.3}, "principal_values_MHz": {"r²SCAN": [-0.1, -0.3, -47.7], "LAK": [-3.5, -3.8, -53.3], "HSE06": [1.6, 1.8, -46.3]}}, {"nucleus": "⁶⁷Zn of atom 38", "neighbours": "O at 1.88, 1.93 and 2.26 Å; H at 1.67 and 1.69 Å; nearest metal Ga at 2.78 Å", "from_the_defect_Å": 1.67, "in_the_perfect_film": "O at 1.83, 1.92, 1.93 and 2.30 Å; nearest metal Ga at 2.73 Å", "moved_from_there_Å": 0.18, "spin_in_s,_p_and_d": {"r²SCAN": "-0.013 -0.009 0.102", "LAK": "-0.014 -0.012 0.109", "HSE06": "-0.017 -0.011 0.102"}, "isotropic_coupling_MHz": {"r²SCAN": -59.0, "LAK": -58.0, "HSE06": -74.2}, "principal_values_MHz": {"r²SCAN": [-46.2, -52.6, -78.2], "LAK": [-44.3, -51.1, -78.6], "HSE06": [-61.4, -67.7, -93.5]}}, {"nucleus": "¹¹⁵In of atom 6", "neighbours": "O at 2.06, 2.08, 2.19 and 2.26 Å; H at 1.81 Å; nearest metal Zn at 2.85 Å", "from_the_defect_Å": 1.81, "in_the_perfect_film": "O at 2.07, 2.08, 2.12, 2.12 and 2.26 Å; nearest metal Zn at 2.91 Å", "moved_from_there_Å": 0.08, "spin_in_s,_p_and_d": {"r²SCAN": "0.010 0.022 0.011", "LAK": "0.011 0.024 0.010", "HSE06": "0.010 0.024 0.012"}, "isotropic_coupling_MHz": {"r²SCAN": 277, "LAK": 278, "HSE06": 256}, "principal_values_MHz": {"r²SCAN": [247, 253, 333], "LAK": [248, 253, 333], "HSE06": [222, 227, 319]}}, {"nucleus": "⁶⁷Zn of atom 65", "neighbours": "O at 2.02, 2.06, 2.11 and 2.16 Å; H at 1.76 Å; nearest metal In at 2.98 Å", "from_the_defect_Å": 1.76, "in_the_perfect_film": "O at 2.01, 2.04, 2.14, 2.14 and 2.18 Å; nearest metal Zn at 3.06 Å", "moved_from_there_Å": 0.12, "spin_in_s,_p_and_d": {"r²SCAN": "0.002 0.009 0.035", "LAK": "0.002 0.008 0.035", "HSE06": "0.003 0.012 0.028"}, "isotropic_coupling_MHz": {"r²SCAN": 5.7, "LAK": 5.4, "HSE06": 8.4}, "principal_values_MHz": {"r²SCAN": [-2.4, 3.0, 16.5], "LAK": [2.6, -2.8, 16.2], "HSE06": [1.0, 4.6, 19.7]}}, {"nucleus": "¹¹⁵In of atom 13", "neighbours": "O at 2.06, 2.07, 2.08, 2.17 and 2.23 Å; nearest metal Ga at 3.05 Å", "from_the_defect_Å": 2.83, "in_the_perfect_film": "O at 2.04, 2.06, 2.07, 2.15 and 2.23 Å; nearest metal Ga at 3.00 Å", "moved_from_there_Å": 0.11, "spin_in_s,_p_and_d": {"r²SCAN": "-0.001 -0.001 0.000", "LAK": "-0.002 -0.002 0.000", "HSE06": "-0.001 -0.001 0.000"}, "isotropic_coupling_MHz": {"r²SCAN": -34.6, "LAK": -42.5, "HSE06": -34.1}, "principal_values_MHz": {"r²SCAN": [-33.8, -34.5, -35.4], "LAK": [-41.4, -42.3, -43.7], "HSE06": [-33.5, -33.9, -34.9]}}], "ESR_pattern's_standard_deviation_mT": {"whole": {"r²SCAN": 30.4, "LAK": 30.5, "HSE06": 29.0}, "without_the_nucleus_that_adds_most": {"r²SCAN": 9.8, "LAK": 10.0, "HSE06": 11.5}}, "run_times": ["r²SCAN single point with spin, and hyperfine couplings, in VASP (163 atoms): 2,313 s on 16 vCPUs (AMD EPYC).", "LAK single point with spin, and hyperfine couplings, in VASP (163 atoms): 1,274 s on 16 vCPUs (Intel Xeon).", "HSE06 single point with spin, and hyperfine couplings, in VASP (163 atoms): 2,640 s on 32 vCPUs (Intel Xeon)."]}